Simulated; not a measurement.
{"formula": "Cr2(CN2)3", "space_group": "R-3c", "property": "thermal expansion", "method": {"name": "the quasi-harmonic approximation to first order (Grüneisen's relation), by finite displacements in r²SCAN", "program": "The DFT code for the forces and stresses, with our own scripts for the phonons and their sums", "known_error": "In our test of r²SCAN on 31 insulators without moments, mostly simple and all bonded in three dimensions, the mean coefficient near 300 K was typically 9% from the measured one, and nine in ten were within 20%, while the seven whose axes were compared, all uniaxial, were typically 1 × 10⁻⁶/K off along an axis and 4 at worst, which a crystal that expands more may exceed."}, "notes": ["The phonons are frozen waves at 3 special wavevectors, in supercells of up to 44 atoms, with the crystal pulled and pushed by up to 0.8%.", "The modes and the stiffness are kept as at 0 K, so above 300 K a real crystal's coefficient usually rises further than these do.", "The full quasi-harmonic approximation, which lets the crystal soften as it swells and here, as a simplification, takes each frequency as a straight line in the strain, tends to overshoot in insulators.", "The listed modes are at the volume of 0 K, and their Grüneisen parameters are for pressure from all sides. A single mode's is less sure than a group's, above all at a low frequency.", "Left out are defects, melting and other changes of phase, and any anharmonicity beyond the modes' shift with strain.", "The spins are held in their order of 0 K at every temperature, so the change of volume as that order is lost, as in Invar, is left out too, as is their heat capacity.", "Heat's excitation of an ion's low-lying d or f levels isn't calculated, so where such levels are unequally filled the axes can be far off.", "A mean coefficient is over the directions, and at one temperature unless a range is named. The bulk moduli are Reuss's bound. Those at 0 and 300 K are the static lattice's at those temperatures' volumes, so they have only the softening that comes from swelling. The modes are grouped by frequency, and their Grüneisen parameters are weighted by heat capacity. Those, the thermal pressures and any compliances are at the volume of 0 K with zero-point motion, and the mean coefficient is the thermal pressure over three times the modulus there.", "Wavevectors q are in the reciprocal axes of the conventional cell.", "The remaining notes are on the crystal's structure and ground state.", "r²SCAN can choose the wrong magnetic order, or give one to a crystal that really has none."], "caution": "Some of these results are doubtful; see the notes after them.", "values": {"mean_linear_expansion_at_300_K_1e-6_per_K": 4.7, "expansion_by_axis_at_300_K_1e-6_per_K": {"a": 8.2, "b": 8.2, "c": -2.4}, "thermal_pressure_by_axis_at_300_K_MPa_per_K": {"a": 1.3, "b": 1.3, "c": 0.13}, "compliances_at_0_K_per_TPa": {"S11 + S12": 6.47, "S13": -1.05, "S33": 2.56}, "mean_linear_expansion_by_temperature_1e-6_per_K": {"100 K": null, "200 K": 3.4, "300 K": 4.7, "400 K": 5.3, "500 K": 5.7, "700 K": 6.1, "1000 K": 6.4, "1300 K": 6.5}, "mean_linear_expansion_from_300_to_1000_K_1e-6_per_K": 5.9, "fully_quasi_harmonic_expansion_at_300_K_1e-6_per_K": 4.7, "mean_gruneisen_parameter_at_300_K": 0.54, "mean_frequency_by_third_of_the_modes_cm-1": {"lowest": 221, "middle": 419, "highest": 1245}, "gruneisen_parameter_by_third_of_the_modes": {"lowest": 0.2, "middle": 1.1, "highest": 0.0}, "part_of_mean_expansion_by_third_of_the_modes_1e-6_per_K": {"lowest": 1.1, "middle": 3.6, "highest": 0.0}, "thermal_pressure_at_300_K_MPa_per_K": 1.2, "zero_point_swelling_percent_of_volume": 0.76, "volume_at_300_K_Å3_per_atom": 11.19, "density_at_300_K_g_per_cm3": 3.02, "static_bulk_modulus_GPa": 90, "bulk_modulus_at_0_K_GPa": 88, "bulk_modulus_at_300_K_GPa": 88, "heat_capacity_at_constant_pressure_at_300_K_J_per_K_mol_atoms": 15.4, "specific_heat_at_300_K_J_per_g_K": 0.755, "calculated_wavevectors": [{"at": "q = (0, 0, 3/2)", "percent_of_zone": 25.0, "modes_as_cm-1_and_gruneisen_parameter": [[54, -2.9], [54, -2.9], [54, -2.9], [54, -2.9], [192, 0.98], [192, 0.98], [209, 0.08], [209, 0.08], [212, 0.29], [212, 0.29], [212, 0.29], [212, 0.29], [263, 0.15], [263, 0.15], [293, 0.91], [293, 0.91], [299, 0.48], [299, 0.48], [299, 0.48], [299, 0.48], [315, 1.12], [315, 1.12], [315, 1.12], [315, 1.12], [374, 1.01], [374, 1.01], [374, 1.01], [374, 1.01], [386, 1.66], [386, 1.66], [394, 1.16], [394, 1.16], [394, 1.16], [394, 1.16], [405, 1.24], [405, 1.24], [405, 1.24], [405, 1.24], [439, 1.01], [439, 1.01], [483, 0.92], [483, 0.92], [636, -0.03], [636, -0.03], [636, -0.03], [636, -0.03], [646, 0.04], [646, 0.04], [693, 0.02], [693, 0.02], [693, 0.02], [693, 0.02], [711, 0.03], [711, 0.03], [1349, 0.24], [1349, 0.24], [1349, 0.24], [1349, 0.24], [1355, 0.24], [1355, 0.24], [2055, 0.26], [2055, 0.26], [2055, 0.26], [2055, 0.26], [2187, 0.29], [2187, 0.29]]}, {"at": "q = (1/2, 0, 1/2)", "percent_of_zone": 25.0, "modes_as_cm-1_and_gruneisen_parameter": [[94, -0.8], [94, -0.8], [131, -0.2], [131, -0.2], [195, 0.77], [195, 0.77], [206, 0.69], [206, 0.69], [212, 0.39], [212, 0.39], [221, 0.68], [221, 0.68], [233, 0.49], [233, 0.49], [268, 0.24], [268, 0.24], [270, 0.82], [270, 0.82], [291, 0.45], [291, 0.45], [319, 0.85], [319, 0.85], [337, 1.12], [337, 1.12], [373, 1.22], [373, 1.22], [382, 1.45], [382, 1.45], [386, 1.17], [386, 1.17], [396, 1.24], [396, 1.24], [400, 1.04], [400, 1.04], [407, 1.16], [407, 1.16], [416, 1.03], [416, 1.03], [433, 0.91], [433, 0.91], [449, 0.94], [449, 0.94], [633, -0.01], [633, -0.01], [643, 0.0], [643, 0.0], [647, 0.02], [647, 0.02], [691, 0.0], [691, 0.0], [695, 0.03], [695, 0.03], [712, 0.06], [712, 0.06], [1342, 0.25], [1342, 0.25], [1351, 0.24], [1351, 0.24], [1361, 0.23], [1361, 0.23], [2063, 0.27], [2063, 0.27], [2064, 0.26], [2064, 0.26], [2111, 0.27], [2111, 0.27]]}, {"at": "q = (0, 1/2, 1)", "percent_of_zone": 50.0, "modes_as_cm-1_and_gruneisen_parameter": [[91, -0.8], [97, -0.9], [142, 0.1], [164, -0.2], [183, 0.73], [183, 0.89], [192, 1.07], [197, 0.42], [213, 0.35], [220, 0.36], [224, 0.63], [229, 0.23], [233, 0.59], [238, 0.45], [260, 0.63], [263, 0.37], [267, 0.63], [270, 0.21], [279, 0.95], [288, 0.58], [330, 0.6], [337, 0.84], [342, 1.19], [351, 1.3], [364, 1.4], [368, 1.34], [380, 1.39], [381, 1.27], [388, 1.41], [388, 1.25], [390, 0.85], [396, 1.23], [397, 1.25], [398, 1.14], [402, 0.92], [411, 1.06], [413, 0.89], [413, 1.14], [427, 0.95], [439, 0.97], [441, 1.04], [453, 0.9], [633, -0.01], [633, 0.01], [641, -0.02], [644, -0.01], [647, 0.02], [649, 0.04], [692, 0.01], [692, 0.01], [694, 0.02], [695, 0.03], [711, 0.03], [712, 0.05], [1342, 0.25], [1350, 0.24], [1351, 0.24], [1351, 0.24], [1352, 0.24], [1361, 0.23], [2051, 0.25], [2062, 0.27], [2076, 0.26], [2084, 0.27], [2091, 0.27], [2118, 0.27]]}]}, "structure": {"cell": {"a": 5.497, "c": 27.957}, "sites": [["Cr", "12c", 0, 0, 0.1652], ["C", "18e", 0.3165, 0, 0.25], ["N", "36f", 0.0018, 0.3811, 0.5405]], "relaxed_in": "r²SCAN", "starting_structure": "a calculated one from the Materials Project"}, "ground_state": {"method": "r²SCAN", "program": "dft", "energy_above_hull_meV_per_atom": 51, "magnetic_order": "ferromagnetic"}, "notes_on_the_results": {"notes": ["As a check, a set that samples the zone more coarsely (one special wavevector, in a supercell of 44 atoms) gives a mean coefficient of 5.2 × 10⁻⁶/K and a mean Grüneisen parameter of 0.61, both at 300 K. Along an axis the two sets' coefficients differ by up to 0.9 × 10⁻⁶/K. Both sets were chosen by the learned potential PET-OMat, which gives 7.1 × 10⁻⁶/K for the mean coefficient at 300 K, on a structure that the potential relaxed and DFT didn't.", "At 100 K these wavevectors give a mean coefficient of 0.6 × 10⁻⁶/K, which may be far off and isn't counted as a result, since they stand poorly for the lowest modes.", "In the coarser set of wavevectors, the Grüneisen parameters of the groups of modes differ by up to 0.13, and their mean frequencies by up to 1%.", "Modes with a negative Grüneisen parameter cancel 17% of what the rest adds to the mean coefficient. In the coarser set that share is 8%.", "In DFT the crystal has no imaginary mode at the wavevectors that were calculated for these numbers, near the volume that zero-point motion gives it. It is stable throughout the zone in the learned potential PET-OMat, on a structure that the potential relaxed and DFT didn't.", "A separate calculation of its harmonic spectrum, by frozen waves, found no imaginary mode at its own wavevectors.", "The remaining notes are on the crystal's structure and ground state.", "Without a U, the gap in r²SCAN of a compound with moments on an open d shell can be several times too narrow."]}, "run_times": {"this_property": ["The learned potential PET-OMat, relaxation, and quasi-harmonic phonons in supercells (22-atom unit cell): 4.0 min on 4 vCPUs (AMD EPYC).", "r²SCAN single point, 20 runs (22 atoms, 108 k-points, spin-polarised): 19 to 38 s each on 4 vCPUs (Intel Xeon), summing to 9.0 min.", "r²SCAN single point, 160 runs (44 atoms, spin-polarised): from 44 s to 3.9 min (both of those: 54 k-points) on 16 vCPUs (Intel Xeon), summing to 3.8 h.", "Together these used 62 vCPU-hours."]}}